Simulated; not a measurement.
{"formula": "TiSn2", "space_group": "I4/mcm", "property": "relaxed structure and formation energy", "method": {"name": "r²SCAN", "program": "dft", "known_error": "On alloys and other crystals with few anions or none in our tests, it missed measured formation enthalpies by 0.05 eV per atom and volumes by 1.5% on average. Its competing phases and elements may have used any of our builds. Put on one zero, their energies agreed within 0.13 meV per atom in nine of ten, but about one magnetic run in fifty ended in another state."}, "notes": ["The values with spin–orbit coupling rest on a further run, with no atom moved and the spins started along c. All the others leave it out.", "The hull is built from a list of measured and predicted phases of these elements, in the same method. Most of those were relaxed by a learned potential and then loosely by DFT, which in a few left the potential's cell as it was.", "In our tests the cohesive energies of 22 transition metals missed by 0.4 eV per atom on average, and a compound carries its elements' errors in proportion.", "The states at the Fermi level are averaged over about 0.1 eV.", "The formation energy is relative to ω-Ti (lower in r²SCAN than its usual form) and grey Sn.", "r²SCAN puts grey tin, the reference for Sn, about 0.1 eV per atom too far below white tin, the metal (against the real difference in Mehl et al., arXiv:2010.07168). So a metal's formation energy can be about 0.1 eV too high for each Sn atom, as our fit to measured intermetallics also finds, with a wide scatter. That changes its energy above the hull only where elemental Sn is a competing phase."], "caution": "Some of these results are doubtful; see the notes after them.", "values": {"formation_energy_eV_per_atom": -0.183, "energy_above_hull_meV_per_atom": 69, "cohesive_energy_eV_per_atom": 3.92, "band_gap_eV": 0.0, "states_at_fermi_level_per_eV_per_atom": 0.37, "unenhanced_sommerfeld_coefficient_mJ_per_K2_per_mol_of_atoms": 0.87, "density_g_per_cm3": 6.78, "volume_Å3_per_atom": 23.31, "magnetic_order": "antiferromagnetic", "kind_of_order_is_decided_in_this_method": true, "net_moment_μB_per_formula_unit": 0.0, "formation_energy_with_spin_orbit_eV_per_atom": -0.182, "band_gap_with_spin_orbit_eV": 0.0, "states_at_fermi_level_with_spin_orbit_per_eV_per_atom": 0.37, "dimensions_of_bonding": 3, "is_polar": false, "nearest_neighbours_Å": {"Ti–Sn": 2.89}, "neighbours": {"Ti": "8 Sn at 2.89 Å and 2 Ti at 2.92 Å", "Sn": "4 Ti at 2.89 Å and 6 Sn (2 at 3.08 and 4 at 3.53 Å)"}, "lowest_mixture_of_other_formulas": [{"formula": "Ti2Sn3", "space_group": "Cmce", "share_of_atoms": 0.833, "formation_energy_eV_per_atom": -0.303, "structure_is_from": "the Materials Project"}, {"formula": "Sn", "share_of_atoms": 0.167}], "energy_above_that_mixture_meV_per_atom": 69}, "structure": {"cell": {"a": 6.919, "c": 5.842}, "sites": [["Ti", "4a", 0, 0, 0.25], ["Sn", "8h", 0.2001, 0.7001, 0]], "relaxed_in": "r²SCAN", "before_relaxation": {"source": "a calculated one from the Alexandria database", "space_group": "I4/mcm", "cell": {"a": 6.994, "c": 5.511}, "sites": [["Ti", "4a", 0, 0, 0.25], ["Sn", "8h", 0.1715, 0.6715, 0]]}}, "notes_on_the_results": {"notes": ["DFT reaches this structure both by itself and after a learned potential has taken the relaxation's first steps. No distortion of lower symmetry was looked for, except any that an order of spins or orbitals brings, so the crystal may be unstable against one.", "Another structure of this formula, one from Alexandria in space group Fddd, lies 26 meV per atom below the crystal. That structure has a formation energy of −0.210 eV per atom and 22.4 Å³ per atom, and is listed with 12 atoms in its primitive cell. On its own mesh of k-points, that structure's gap is zero in r²SCAN.", "Only some starts reach its moments, and DFT often gives such a metal moments that the real one lacks, so this one's may not be real."]}, "run_times": {"relaxation_and_ground_state": ["The learned potential PET-MAD, first guess at the structure, which DFT may not use (6 atoms): 13 s on 4 vCPUs (AMD EPYC).", "r²SCAN single point, 19 runs: from 9 s (6 atoms, 4×4×4 k-mesh, spin-polarised) to 41 s (12 atoms, 108 k-points, spin-polarised, light settings) on 4 vCPUs (Intel Xeon), summing to 6.4 min.", "r²SCAN single point, 3 runs (12 atoms, spin-polarised): from 5 s to 21 s (both of those: 108 k-points, light settings) on 16 vCPUs, summing to 44 s.", "r²SCAN relaxation, 5 runs (6 atoms): from 13 s (256 k-points, 5 steps) to 32 s (7×7×7 k-mesh, 10 steps) on 4 vCPUs (Intel Xeon), summing to 1.8 min.", "r²SCAN relaxation, 3 runs: from 6 s (6 atoms, 720 k-points, 6 steps) to 25 s (12 atoms, 360 k-points, spin-polarised, 6 steps) on 16 vCPUs, summing to 42 s.", "r²SCAN single point with band energies (12 atoms, 360 k-points, bands at 90 k-points, spin-polarised): 12 s on 16 vCPUs (AMD EPYC).", "r²SCAN single point with density of states (12 atoms, 5×5×5 k-mesh, 10×10×10 k-mesh for the density of states, spin-polarised): 10 s on 16 vCPUs (AMD EPYC).", "r²SCAN+SOC single point with density of states (12 atoms, 5×5×5 k-mesh, 10×10×10 k-mesh for the density of states): 92 s on 16 vCPUs (Intel Xeon).", "Together these used 87 vCPU-minutes."]}}